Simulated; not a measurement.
{"material": "amorphous SiO₂/largely crystalline HfO₂ with an oxide layer of 75% Y and 25% B", "family": "dipole layers between amorphous silica and largely crystalline hafnia", "design": {"dopant": "Y", "codopant": "B", "share": 25}, "added_cations_1e14_per_cm2": {"B": 1.81, "Y": 5.44}, "method": "Learned potentials made this structure. NEP89 quenched the two films, and PET-MAD relaxed them, and then, with every mass set to 25 u, melted the middle of the stack at 5000 K, held it at 3200 K for 4.5 ps, cooled it to 1400 K in 9 ps and then to 100 K, and relaxed it. r²SCAN at 500 eV (PAW, Γ point, dipole correction) then relaxed it for up to 12 steps, towards 0.12 eV/Å. Atoms tagged 0 stayed where the potentials put them, and those tagged 2 moved as one body. The undoped stacks' and crystalline oxides' values were calculated beforehand in the DFT code, with the same PAW files. A threshold shift is the vacuum step of a blank, which is the same stack with a layer of HfO₂, less this stack's.", "check_against_measurements": "This method missed its check: for six elements, differences between mean shifts were 0.32 V off, where 0.25 was allowed and predicting no change gives 0.44. That supports a large change's direction, and not its size. The other quantities are unchecked. No measured shift was compared for B. Measured with Y alone, in other stacks: −0.14 V for 0.1 nm of its oxide, and −0.22 V for 0.7 nm (Zheng et al., IEEE Transactions on Electron Devices, 2022).", "limits": "There is no silicon channel, gate metal or fixed charge, and the layer was put at the interface by hand. The potentials have no explicit long-range electrostatics. PET-MAD's energies favour large dipoles more than r²SCAN's do, so it probably exaggerates differences between layers. The slab's free faces can set its gap. The melt's height is fixed by an assumed volume for each oxide, which the added thickness mostly repeats.", "note": "This is one small glass. Its step scatters from glass to glass by 0.6 to 1.2 V, depending on the layer, so only the mean of many is a prediction. A state's shares are as the DFT code divides it among the atoms, and another division would give other shares.", "zero_of_the_shifts": "The blank only adds HfO₂ to HfO₂, which should shift nothing, yet its vacuum step lies 0.26 ± 0.05 V from that of the stack with no layer, for an unknown cause. So the zero of these shifts is unsure by about that much, and those from the blank were mostly more negative than the measured ones.", "threshold_shift_of_all_cells_V": {"mean": -0.289, "standard_error": 0.069, "cells": 127, "mean_from_the_stack_with_no_layer": -0.021}, "r2SCAN": {"vacuum_step_hafnia_less_silica_eV": -1.692, "slab_gap_eV": 3.907, "highest_filled_state_shares": {"Si": 0.0, "O": 0.95, "Hf": 0.01, "Y": 0.02, "B": 0.01}, "lowest_empty_state_shares": {"Si": 0.0, "O": 0.39, "Hf": 0.61, "Y": 0.0, "B": 0.0}, "threshold_shift_V": 0.212, "largest_force_left_eV_per_angstrom": 0.115, "dopants": {"B": {"effective_coordination_number": 2.91, "oxygen_bond_angstrom": 1.377, "share_of_its_oxygens_on_Si": 0.33, "share_of_its_oxygens_on_Hf": 0.17}, "Y": {"effective_coordination_number": 4.64, "oxygen_bond_angstrom": 2.227, "share_of_its_oxygens_on_Si": 0.7, "share_of_its_oxygens_on_Hf": 0.26}}, "Si_O_Si_bridges": 40, "oxygens_on_one_Si": 16, "O_O_bonds": 0}, "structure_from_the_learned_potentials": {"cell_angstrom": [10.5, 10.5, 29.0], "elements": "Si O Si O O O O O O Si O O Si O O O Si O O O Si O O O Si O O O O O Si O Si Si Si Si Si Si O O O O O Si Si O O O Si O O Si O Si Si O O Si O Si O O O O Si O O O O O Si O O Hf O O O O O O O O Hf Hf O Hf O O Hf O O O O O O O O O Hf Hf Hf Hf Hf Hf Hf O Hf O O O O O Hf Hf Hf Hf O O O Hf O O O Hf O O O Hf O O O O O Hf Hf O O O O Hf O Hf O O O O Y O B Y Y O O O O O O O Y Y B O O Y", "tags": "00101001100001000111111100000101000011100011011011010110011001000110111021122122111211212121211222121211122111121121221122221122221212211212122111111111111111111111", "positions_angstrom": [[4.132, 8.754, 5.862], [2.688, 8.373, 5.16], [10.308, 9.553, 12.116], [7.721, 10.191, 6.223], [6.742, 2.105, 10.309], [3.812, 10.216, 6.47], [1.936, 1.716, 5.981], [4.307, 3.144, 10.143], [3.587, 9.126, 12.226], [5.612, 3.394, 6.574], [0.353, 2.418, 8.07], [10.269, 0.332, 6.576], [8.254, 7.881, 8.398], [9.565, 2.618, 10.247], [8.756, 3.938, 7.833], [3.432, 5.638, 8.28], [9.342, 2.672, 8.664], [1.763, 2.55, 10.277], [4.819, 6.902, 11.685], [5.419, 0.622, 12.739], [4.396, 8.328, 10.98], [0.385, 6.81, 18.066], [6.109, 1.857, 16.736], [1.306, 6.342, 9.813], [0.407, 1.832, 6.532], [3.043, 1.366, 8.25], [9.001, 9.326, 8.38], [4.945, 4.82, 6.151], [0.233, 7.231, 5.482], [0.238, 7.97, 11.617], [9.237, 6.753, 5.92], [3.395, 7.916, 9.781], [8.638, 3.799, 6.206], [2.546, 6.866, 8.905], [3.883, 5.871, 6.725], [1.753, 7.31, 6.008], [0.35, 6.383, 11.116], [6.155, 3.208, 15.782], [3.501, 0.776, 10.871], [9.83, 2.774, 5.705], [2.514, 5.866, 5.83], [5.71, 3.415, 8.178], [0.328, 2.914, 12.4], [5.878, 6.616, 12.859], [7.04, 8.724, 6.004], [6.453, 8.237, 16.346], [2.95, 0.766, 13.613], [8.46, 1.379, 8.186], [5.921, 3.346, 9.775], [0.42, 0.457, 11.295], [4.424, 7.41, 6.75], [7.809, 5.903, 10.697], [5.634, 8.903, 5.2], [5.339, 8.259, 15.177], [0.406, 2.052, 10.978], [9.16, 6.843, 7.543], [8.917, 5.226, 5.492], [3.214, 1.968, 9.809], [7.772, 7.26, 9.798], [3.354, 1.25, 6.682], [6.888, 8.104, 7.526], [9.413, 5.648, 10.802], [7.098, 3.296, 5.909], [4.581, 2.198, 6.17], [8.854, 0.055, 7.336], [5.633, 9.198, 10.527], [8.742, 9.766, 12.013], [1.863, 7.658, 7.627], [6.77, 4.743, 10.204], [5.544, 5.356, 13.778], [3.916, 0.277, 12.376], [8.114, 7.74, 5.258], [9.203, 1.555, 23.785], [6.975, 1.337, 18.531], [4.125, 7.171, 15.172], [6.394, 1.553, 23.836], [9.204, 5.058, 23.783], [0.233, 8.485, 19.963], [1.464, 3.304, 22.024], [3.959, 8.554, 23.786], [8.149, 8.528, 20.106], [8.264, 6.74, 18.073], [1.623, 8.387, 18.204], [10.498, 10.302, 23.412], [7.837, 3.274, 18.385], [3.953, 3.284, 19.748], [3.954, 1.56, 23.781], [5.331, 1.801, 19.642], [7.831, 1.555, 22.312], [5.844, 9.991, 18.764], [3.995, 6.803, 21.827], [8.335, 10.308, 18.113], [9.21, 8.556, 23.786], [9.902, 5.522, 15.005], [1.486, 5.033, 16.182], [3.951, 5.058, 23.787], [6.393, 5.053, 23.837], [3.989, 3.311, 21.826], [6.958, 5.21, 18.466], [5.248, 6.804, 23.412], [7.15, 8.527, 18.193], [2.583, 5.056, 22.311], [9.457, 3.279, 19.677], [9.568, 6.819, 19.703], [4.101, 6.633, 19.677], [6.714, 3.305, 22.023], [0.001, 6.804, 23.408], [0.676, 10.262, 18.285], [8.111, 1.469, 20.212], [0.095, 1.593, 19.853], [2.834, 3.358, 18.122], [9.24, 3.303, 21.829], [1.437, 5.0, 18.226], [1.491, 1.623, 18.18], [7.831, 5.055, 22.312], [4.129, 0.007, 19.65], [9.243, 10.303, 21.828], [1.144, 5.055, 23.834], [8.066, 5.127, 20.187], [9.673, 10.251, 19.721], [1.144, 1.553, 23.84], [6.4, 8.556, 23.838], [6.717, 10.304, 22.02], [5.244, 3.305, 23.41], [2.922, 6.614, 18.128], [6.476, 4.698, 16.511], [6.719, 6.806, 22.026], [5.251, 10.303, 23.41], [1.467, 10.305, 22.024], [3.994, 10.301, 21.829], [3.188, 8.612, 19.876], [9.244, 6.806, 21.826], [0.23, 3.288, 18.022], [2.586, 8.556, 22.312], [2.58, 1.555, 22.313], [1.543, 6.527, 14.428], [0.085, 5.022, 19.846], [1.47, 6.806, 22.018], [1.034, 5.281, 12.12], [10.494, 3.303, 23.412], [2.761, 1.553, 20.173], [7.836, 8.555, 22.313], [1.151, 8.553, 23.835], [5.85, 7.118, 18.895], [2.056, 3.744, 13.664], [1.72, 1.573, 16.112], [6.921, 0.209, 11.3], [1.887, 8.858, 16.381], [0.732, 5.732, 15.21], [3.449, 5.098, 14.85], [7.834, 5.221, 14.612], [3.322, 0.466, 17.923], [6.199, 7.92, 13.79], [7.352, 3.181, 14.704], [0.533, 9.8, 13.561], [4.583, 3.208, 15.33], [5.236, 4.781, 19.405], [2.783, 5.033, 20.193], [1.039, 1.504, 14.138], [2.365, 8.528, 14.411], [1.175, 4.066, 12.709], [7.388, 6.233, 12.262], [4.517, 9.64, 15.121], [3.942, 1.073, 15.862]]}, "structure_after_r2SCAN": {"cell_angstrom": [10.5, 10.5, 29.0], "elements": "Si O Si O O O O O O Si O O Si O O O Si O O O Si O O O Si O O O O O Si O Si Si Si Si Si Si O O O O O Si Si O O O Si O O Si O Si Si O O Si O Si O O O O Si O O O O O Si O O Hf O O O O O O O O Hf Hf O Hf O O Hf O O O O O O O O O Hf Hf Hf Hf Hf Hf Hf O Hf O O O O O Hf Hf Hf Hf O O O Hf O O O Hf O O O Hf O O O O O Hf Hf O O O O Hf O Hf O O O O Y O B Y Y O O O O O O O Y Y B O O Y", "tags": "00101001100001000111111100000101000011100011011011010110011001000110111021122122111211212121211222121211122111121121221122221122221212211212122111111111111111111111", "positions_angstrom": [[4.132, 8.754, 5.862], [2.688, 8.373, 5.16], [10.299, 9.481, 12.089], [7.721, 10.191, 6.223], [6.72, 2.093, 10.31], [3.812, 10.216, 6.47], [1.936, 1.716, 5.981], [4.291, 3.142, 10.14], [3.608, 9.085, 12.194], [5.612, 3.394, 6.574], [0.353, 2.418, 8.07], [10.269, 0.332, 6.576], [8.254, 7.881, 8.398], [9.56, 2.582, 10.246], [8.756, 3.938, 7.833], [3.432, 5.638, 8.28], [9.342, 2.672, 8.664], [1.757, 2.504, 10.289], [4.851, 6.862, 11.625], [5.43, 0.578, 12.728], [4.422, 8.301, 10.95], [0.419, 6.702, 17.981], [6.164, 1.764, 16.627], [1.319, 6.305, 9.797], [0.407, 1.832, 6.532], [3.043, 1.366, 8.25], [9.001, 9.326, 8.38], [4.945, 4.82, 6.151], [0.233, 7.231, 5.482], [0.218, 7.901, 11.592], [9.237, 6.753, 5.92], [3.391, 7.919, 9.771], [8.638, 3.799, 6.206], [2.546, 6.866, 8.905], [3.883, 5.871, 6.725], [1.753, 7.31, 6.008], [0.345, 6.318, 11.08], [6.194, 3.117, 15.684], [3.52, 0.748, 10.848], [9.83, 2.774, 5.705], [2.514, 5.866, 5.83], [5.71, 3.415, 8.178], [0.306, 2.851, 12.395], [5.907, 6.579, 12.803], [7.04, 8.724, 6.004], [6.452, 8.12, 16.274], [2.954, 0.71, 13.572], [8.46, 1.379, 8.186], [5.905, 3.335, 9.772], [0.408, 0.404, 11.283], [4.424, 7.41, 6.75], [7.82, 5.873, 10.661], [5.634, 8.903, 5.2], [5.338, 8.186, 15.109], [0.395, 1.999, 10.968], [9.16, 6.843, 7.543], [8.917, 5.226, 5.492], [3.215, 1.953, 9.806], [7.78, 7.248, 9.791], [3.354, 1.25, 6.682], [6.888, 8.104, 7.526], [9.418, 5.59, 10.725], [7.098, 3.296, 5.909], [4.581, 2.198, 6.17], [8.854, 0.055, 7.336], [5.653, 9.179, 10.497], [8.736, 9.71, 11.992], [1.863, 7.658, 7.627], [6.764, 4.727, 10.191], [5.584, 5.308, 13.714], [3.931, 0.234, 12.345], [8.114, 7.74, 5.258], [9.251, 1.455, 23.691], [7.007, 1.24, 18.431], [4.134, 7.09, 15.09], [6.442, 1.453, 23.741], [9.252, 4.957, 23.689], [0.263, 8.381, 19.877], [1.512, 3.204, 21.93], [4.007, 8.454, 23.692], [8.184, 8.43, 20.012], [8.295, 6.641, 17.968], [1.652, 8.283, 18.129], [10.546, 10.202, 23.318], [7.871, 3.178, 18.299], [3.99, 3.19, 19.654], [4.002, 1.46, 23.687], [5.362, 1.707, 19.53], [7.879, 1.454, 22.218], [5.882, 9.892, 18.678], [4.043, 6.703, 21.732], [8.364, 10.208, 18.012], [9.258, 8.456, 23.692], [9.94, 5.392, 14.902], [1.515, 4.937, 16.1], [3.999, 4.957, 23.693], [6.441, 4.953, 23.742], [4.037, 3.211, 21.732], [6.988, 5.121, 18.381], [5.296, 6.704, 23.318], [7.179, 8.429, 18.103], [2.631, 4.955, 22.216], [9.49, 3.181, 19.581], [9.6, 6.718, 19.605], [4.136, 6.534, 19.581], [6.762, 3.204, 21.928], [0.049, 6.704, 23.314], [0.702, 10.159, 18.21], [8.144, 1.362, 20.112], [0.126, 1.494, 19.77], [2.877, 3.247, 18.025], [9.288, 3.203, 21.734], [1.473, 4.895, 18.14], [1.524, 1.514, 18.113], [7.879, 4.954, 22.218], [4.17, -0.088, 19.552], [9.291, 10.203, 21.734], [1.192, 4.955, 23.739], [8.099, 5.028, 20.093], [9.696, 10.152, 19.625], [1.192, 1.453, 23.745], [6.448, 8.456, 23.744], [6.765, 10.203, 21.926], [5.291, 3.204, 23.316], [2.965, 6.518, 18.035], [6.513, 4.593, 16.434], [6.767, 6.706, 21.931], [5.299, 10.202, 23.316], [1.515, 10.205, 21.93], [4.042, 10.201, 21.735], [3.223, 8.515, 19.788], [9.292, 6.706, 21.732], [0.265, 3.186, 17.94], [2.634, 8.455, 22.218], [2.628, 1.455, 22.219], [1.562, 6.44, 14.354], [0.122, 4.922, 19.759], [1.518, 6.706, 21.924], [1.01, 5.202, 12.074], [10.542, 3.203, 23.318], [2.8, 1.458, 20.08], [7.884, 8.454, 22.219], [1.199, 8.453, 23.741], [5.897, 7.025, 18.84], [2.086, 3.673, 13.592], [1.736, 1.47, 16.046], [6.933, 0.19, 11.286], [1.858, 8.741, 16.3], [0.764, 5.622, 15.12], [3.494, 5.011, 14.76], [7.867, 5.156, 14.543], [3.346, 0.345, 17.837], [6.196, 7.893, 13.718], [7.37, 3.122, 14.582], [0.537, 9.72, 13.525], [4.62, 3.129, 15.244], [5.257, 4.689, 19.294], [2.819, 4.931, 20.097], [1.027, 1.408, 14.089], [2.369, 8.442, 14.345], [1.172, 3.996, 12.672], [7.427, 6.208, 12.228], [4.506, 9.559, 15.08], [3.955, 1.005, 15.772]]}, "run_times": ["melt and quench of 2 cells with the learned potential PET-MAD, 64 runs (164 atoms): 1,966 to 5,581 s each on 4 vCPUs (AMD EPYC, Intel Xeon).", "r²SCAN relaxation, 127 runs (164 atoms): 121 to 955 s each on 16 vCPUs (AMD EPYC, Intel Xeon).", "HSE06 single point, 4 runs (164 atoms): 541 to 671 s each on 16 vCPUs (AMD EPYC)."]}